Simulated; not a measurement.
{"formula": "ErU2O2S3", "space_group": "I4/mmm", "property": "Bader charges", "method": {"name": "r²SCAN, with Bader's analysis of the density", "program": "our DFT code", "known_error": "In our tests on ten compounds of lanthanides with 4f in the core, our DFT code's charge on the lanthanide was 0.03 to 0.08 e higher than VASP's, and no other element's differed by more."}, "notes": ["Sites are numbered by element in the order of the structure's list, and are given only where an element's atoms differ by 0.05 e or more.", "A Bader charge is not an oxidation state: in a salt it's usually smaller, and in an alloy it also counts how the atoms share the space.", "Our own script averages the atoms' charges, and gives any maximum of the density on a bond between two like atoms of a non-metal or metalloid to those atoms.", "Electrons between the atoms, as in an electride, count as an atom's unless the density has a maximum there.", "The values leave out spin–orbit coupling.", "The remaining notes are on the crystal's structure and ground state.", "Er is calculated as trivalent, with its 4f electrons held in the core, so their moment and levels are left out. Its PAW file is pslibrary's, regenerated with an added f projector that was set by agreement with VASP.", "A partly filled 5f shell has several states in r²SCAN, and a calculation can end in one that is up to 0.1 eV per atom above the lowest, with another gap and another ranking of the magnetic orders.", "The ground state's moments on uranium are the spins alone, without the orbital moments that spin–orbit coupling brings. The real moments on uranium, and their order, may be quite different, or they may vanish.", "r²SCAN puts the filled 5f levels of uranium too high and the empty ones too low, which can close a gap, and then makes its magnetic order unreliable.", "The ground state's values with spin–orbit coupling are our DFT code's without it, plus the changes that VASP finds in r²SCAN, since our DFT code can't add it with our PAW files that hold 4f electrons in the core.", "r²SCAN can give a metal moments that are too large, or that the real one lacks, and can choose the wrong order."], "caution": "The crystal's structure or ground state is in some doubt; see the notes after the results.", "values": {"mean_charges_e": {"Er": 1.96, "U": 2.3, "O": -1.3, "S": -1.32}, "charges_of_unlike_sites_e": {"S1": -1.37, "S2": -1.3}, "mean_basin_volumes_Å3": {"Er": 14.7, "U": 18.3, "O": 10.8, "S": 27.1}}, "structure": {"cell": {"a": 3.843, "c": 20.909}, "sites": [["Er", "2a", 0, 0, 0], ["U", "4e", 0, 0, 0.3136], ["O", "4d", 0, 0.5, 0.25], ["S", "2b", 0, 0, 0.5], ["S", "4e", 0, 0, 0.1278]], "relaxed_in": "r²SCAN", "starting_structure": "a calculated one from the Materials Project"}, "ground_state": {"method": "r²SCAN", "program": "our DFT code", "energy_above_hull_meV_per_atom": 0, "magnetic_order_without_4f_moments": "ferromagnetic", "kind_of_order_is_decided_in_this_method": false}, "notes_on_the_results": {"notes": ["The remaining notes are on the crystal's structure and ground state.", "The magnetic order is undecided, since an order that lay near or below parallel spins in rougher runs has no final run on this structure.", "A distortion to a lower symmetry strains the crystal by up to 0.7% and shifts atoms by up to 0.05 Å, which is averaged out in the structure that is given.", "Spin–orbit coupling takes the ground state's density of states at the Fermi level from 0.36 to 0.44 per eV per atom."]}, "run_times": {"this_property": ["Our DFT code, r²SCAN single point with Bader charges (32 atoms, 400 k-points, spin-polarised): 17 min on 16 vCPUs (AMD EPYC)."]}}